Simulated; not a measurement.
{"formula": "Y3Rh2Ge2", "space_group": "Pbcm", "property": "orbital make-up of the electronic states", "method": {"name": "r²SCAN, with Löwdin's projections of the states", "program": "our DFT code", "known_error": "In our tests on 61 crystals, our DFT code and VASP agreed within 0.05 eV on a centre and 1 point on a share nine times in ten, but another choice of orbitals often changes a share by 10 to 60% of itself, and typically moves a centre by 0.1 eV, or by 0.3 for an early metal's d and 0.7 for a metal's p."}, "notes": ["Our DFT code projects the states on free atoms' orbitals, made orthogonal by Löwdin's method, and our own script averages over energy, so counts and shares are approximate.", "A shell's centre is the mean energy of the middle 80% of its filled states, over all its element's atoms, and its marks are the means around their 10% and 90% points. Its count includes its share of the bonds, so a formally empty shell has one too.", "Energies are from the Fermi level, and states are counted down to −12 eV, or −17 for Y 4d, Ge 4s and Ge 4p. A shell may have gaps between its marks, so its centre is a mean and needn't be a level. Weight in a distant band can pull a mark far out, and the centre too.", "Densities of states are of both spins, and are converged to about 5%, except beside narrow peaks and in dips. Those at the Fermi level are averaged over about 0.1 eV, so beside a steep edge they take in its tail.", "The rest of the states lies in shells that aren't named, such as most elements' outer s, or in no orbital, as between the atoms. Most metals' empty p shells aren't projected on, so their neighbours' counts and shares take in part of that weight.", "The d shell of Y is wide enough to take in part of the neighbours' states, so its weight in the filled states and at the Fermi level can be too high."], "values": {"filled_shells": {"Y 4d": {"electrons_per_atom": 2.0, "centre_eV": -2.42, "lower_mark_eV": -6.3, "upper_mark_eV": -0.3}, "Rh 4d": {"electrons_per_atom": 8.4, "centre_eV": -2.75, "lower_mark_eV": -4.2, "upper_mark_eV": -1.4}, "Ge 4s": {"electrons_per_atom": 1.3, "centre_eV": -9.1, "lower_mark_eV": -9.7, "upper_mark_eV": -6.1}, "Ge 4p": {"electrons_per_atom": 3.1, "centre_eV": -2.91, "lower_mark_eV": -4.7, "upper_mark_eV": -0.8}}, "states_at_the_fermi_level_per_eV_per_atom": 0.58, "mean_states_per_eV_per_atom_in_ranges_from_the_fermi_level": {"−1.5 to 0 eV": 0.55, "−0.3 to 0 eV": 0.6, "0 to 0.3 eV": 0.69, "0 to 1.5 eV": 0.73}, "shares_at_the_fermi_level_percent": {"Y 4d": 51, "Rh 4d": 21, "Ge 4p": 16, "Ge 4s": 1, "the rest": 12}, "states_at_the_fermi_level_per_eV_per_atom_of_its_element": {"Y 4d": 0.69, "Rh 4d": 0.42, "Ge 4s": 0.02, "Ge 4p": 0.32}}, "structure": {"cell": {"a": 5.559, "b": 7.819, "c": 13.243}, "sites": [["Y", "4d", 0.1297, 0.2386, 0.25], ["Y", "8e", 0.3547, 0.6028, 0.1007], ["Rh", "8e", 0.1299, 0.5406, 0.5917], ["Ge", "4c", 0.1534, 0.25, 0], ["Ge", "4d", 0.3686, 0.887, 0.25]], "relaxed_in": "r²SCAN", "starting_structure": "a calculated one from the Materials Project"}, "ground_state": {"method": "r²SCAN", "program": "our DFT code", "energy_above_hull_meV_per_atom": 7, "magnetic_order": "none"}, "notes_on_the_results": {"notes": ["Within 1.5 eV of the Fermi level the density of states, per eV and atom and averaged over about 0.1 eV, is highest (0.87) at +0.85 eV. Within 1.5 eV of the Fermi level it is lowest (0.22) at −0.55 eV."]}, "run_times": {"this_property": ["Our DFT code, r²SCAN single point with density of states (28 atoms, 105 k-points, 540-point k-mesh for the density of states): 2.5 min on 16 vCPUs (Intel Xeon)."]}}